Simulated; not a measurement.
{"formula": "SrAsO3", "space_group": "Cm", "property": "electric field gradients and quadrupole couplings", "method": {"name": "r²SCAN", "program": "dft", "known_error": "In our tests on 74 crystals, 83 quadrupole couplings of various elements lay typically 10% from the measured ones, and within 25% four times in five, though small ones can be far off."}, "notes": ["The gradients are for atoms at rest. Vzz is the tensor's principal value of largest size. A coupling is the size of eQVzz/h, for the isotope's tabulated quadrupole moment Q (Stone, IAEA, INDC(NDS)-0833, 2021). A site's number counts its element's sites in the structure's order.", "The remaining notes are on the crystal's structure and ground state.", "The gap in r²SCAN is typically 20 to 30% too narrow, by our tests."], "caution": "Some of these results are doubtful; see the notes after them.", "structure": {"cell": {"a": 8.341, "b": 10.577, "c": 4.368, "beta": 121.7}, "sites": [["Sr", "4b", 0, 0.2081, 0], ["As", "2a", 0.2561, 0, 0.6725], ["As", "2a", 0.6808, 0, 0.3189], ["O", "2a", 0.1246, 0, 0.2238], ["O", "2a", 0.494, 0, 0.8123], ["O", "4b", 0.2254, 0.1431, 0.8041], ["O", "4b", 0.2964, 0.3645, 0.3097]], "relaxed_in": "r²SCAN", "starting_structure": "a calculated one from the Alexandria database"}, "values": {"sites": {"Sr": {"Vzz_1e21_V_per_m2": -8.92, "asymmetry": 0.35, "isotope": "87Sr", "quadrupole_coupling_size_MHz": 65.8, "highest_NQR_line_MHz": 10.9}, "As1": {"Vzz_1e21_V_per_m2": 9.12, "asymmetry": 0.47, "Vzz_axis": "at 87° to its shortest bond (to O)", "isotope": "75As", "quadrupole_coupling_size_MHz": 68.6, "highest_NQR_line_MHz": 35.5}, "As2": {"Vzz_1e21_V_per_m2": -26.2, "asymmetry": 0.93, "Vzz_axis": "at 59° to its shortest bond (to O)", "isotope": "75As", "quadrupole_coupling_size_MHz": 197, "highest_NQR_line_MHz": 112}, "O1": {"Vzz_1e21_V_per_m2": 12.7, "asymmetry": 0.08, "isotope": "17O", "quadrupole_coupling_size_MHz": 7.86, "highest_NQR_line_MHz": 2.35}, "O2": {"Vzz_1e21_V_per_m2": 11.3, "asymmetry": 0.68, "isotope": "17O", "quadrupole_coupling_size_MHz": 7.01, "highest_NQR_line_MHz": 1.96}, "O3": {"Vzz_1e21_V_per_m2": 13.4, "asymmetry": 0.07, "isotope": "17O", "quadrupole_coupling_size_MHz": 8.32, "highest_NQR_line_MHz": 2.49}, "O4": {"Vzz_1e21_V_per_m2": 8.78, "asymmetry": 0.21, "isotope": "17O", "quadrupole_coupling_size_MHz": 5.44, "highest_NQR_line_MHz": 1.62}}}, "ground_state": {"method": "r²SCAN", "program": "dft", "energy_above_hull_meV_per_atom": 123, "magnetic_order": "none"}, "notes_on_the_results": {"notes": ["By Löwdin's projections, As1's p orbital along the axis of Vzz holds 0.67 electrons, and the two across it 0.67 each on average; As2's p orbital along the axis of Vzz holds 0.99 electrons, and the two across it 0.63 each on average. These counts move charge from anions to cations, so they compare only between sites with like neighbours, and to about 0.03 electron. In our tests such counts followed large changes of a gradient, but not always those of about 10%.", "Where the asymmetry is near 1, Vzz's sign and axis say little."]}, "run_times": {"this_property": ["r²SCAN single point with electric field gradients (10 atoms, 288 k-points): 29 s on 4 vCPUs (Intel Xeon).", "r²SCAN single point (10 atoms, 288 k-points): 40 s on 4 vCPUs (Intel Xeon).", "Together these used 4.6 vCPU-minutes."]}}